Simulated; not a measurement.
{"formula": "ZrTe", "space_group": "P6_3/mmc", "property": "plasma frequency and Fermi velocity", "method": {"name": "r²SCAN", "program": "The DFT code and BoltzTraP2 26.3.1", "known_error": "In our tests on 28 metals, its plasma frequencies missed the measured ones by 13% in the median and were mostly too high, most of all in the magnets Fe and FeSn, at 1.7 and 2.6 times the measured."}, "notes": ["BoltzTraP2 interpolated the bands from 2604 irreducible k-points. The sums over the Fermi surface are at 300 K, without spin–orbit coupling. The plasma frequency is Drude's, unscreened. All electrons are taken to have one mean free path λ, which isn't calculated. Correlations that make electrons heavier are left out.", "The remaining notes are on the crystal's structure and ground state.", "A real form can lie above another if it is made at high pressure or temperature. DFT can also misrank two forms, as r²SCAN puts rutile above anatase, and hcp Co above bcc."], "structure": {"cell": {"a": 3.759, "c": 7.882}, "sites": [["Zr", "2a", 0, 0, 0], ["Te", "2c", "1/3", "2/3", 0.25]], "relaxed_in": "r²SCAN", "starting_structure": "a calculated one from the Alexandria database"}, "values": {"plasma_frequency_eV": 2.76, "rms_fermi_velocity_1e5_m_per_s": 4.26, "resistivity_times_mean_free_path_1e-16_ohm_m2": 32.2, "lowest_plasma_frequency_eV": 2.74, "highest_plasma_frequency_eV": 2.8, "resistivity_times_mean_free_path_along_best_axis_1e-16_ohm_m2": 32.1, "resistivity_times_mean_free_path_along_worst_axis_1e-16_ohm_m2": 32.2}, "ground_state": {"method": "r²SCAN", "program": "dft", "energy_above_hull_meV_per_atom": 82, "magnetic_order": "none"}, "notes_on_the_results": {"notes": ["The plasma frequency is 2.74 eV in the ab plane and 2.80 along c, with a root mean square of 2.76. On their own k-mesh, these sums have 0.39 states per eV and atom at the Fermi level.", "The resistivity times λ is 32.2 × 10⁻¹⁶ Ω m² in the ab plane and 32.1 along c, with a harmonic mean of 32.2.", "The remaining notes are on the crystal's structure and ground state.", "The crystal lies 82 meV per atom above another structure of this formula, a measured one (COD 1541211) in space group P-6m2."]}, "run_times": {"this_property": ["r²SCAN single point with band energies, 7 runs (4 atoms, 605 k-points): from 6 s (bands at 76 k-points) to 12 s (bands at 320 k-points) on 4 vCPUs (AMD EPYC), summing to 65 s.", "r²SCAN single point with band energies, 2 runs (4 atoms, 605 k-points): 8 s (bands at 1,080 k-points) and 14 s (bands at 2,604 k-points) on 16 vCPUs (AMD EPYC).", "BoltzTraP2, band interpolation and Boltzmann transport, 5 runs (4 atoms, 5 bands): from 7 s (76 irreducible k-points) to 72 s (2,604 irreducible k-points) on 4 vCPUs (AMD EPYC), summing to 1.8 min.", "Together these used 17 vCPU-minutes."]}}